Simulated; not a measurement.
{"step": "COOH* → CO2* + H*", "face": "RuAl(100)", "about": "Part of a network of reactions for the thermal atomic layer deposition of RuAl on itself. The slab was cut from the crystal at rev-vdW-DF2's lattice (a = 2.993 Å), and is 8.8 Å thick, with its lowest 57% of atoms held and Al outermost. In rev-vdW-DF2 it had the lowest surface energy of 8 endings of 5 low-index faces that aren't polar, each in its smallest cell, at chemical potentials midway between those of the film's equilibria with its two neighbouring solids. In rev-vdW-DF2's tests of this slab with Cl, CO and an adatom, a finer k-mesh than the energies' moved an energy of adsorption by up to 0.02 eV (0.9%), a wider cell (where the site was the same) by 0.02 eV (0.9%), and more held layers by 0.02 eV (1.2%), where the percentages are of those energies' mean size.", "method": "Plane-wave PAW DFT in our DFT code. rev-vdW-DF2 made the structures and vibrations, from starts that learned potentials proposed, and r²SCAN+rVV10, optB88-vdW and RPBE are single points on those structures. optB88-vdW is close kin to rev-vdW-DF2, so their agreement shows little, and RPBE has no dispersion, so it binds large fragments too weakly. A star marks what is adsorbed. Each fragment is alone in its cell on a clean face, where a film that grows is crowded and rough. Energies are electronic, with no zero-point energy unless they say so. The slab is Al48Ru36, with its lowest 48 atoms held, in a cell of 1.07 nm² by 25 Å, with a dipole correction. Its k-mesh is 2×2 shifted for structures and 3×3 for energies, which are extrapolated from a Gaussian smearing of 0.2 eV. Each energy had a search for lower electronic states. rev-vdW-DF2's also tested for a magnet, and the other methods have spin only where it found one. Wavenumbers are with the slab held still, so by the reduced mass the stretch of a bond to one of its atoms is too low, by up to about half where that atom is much the lighter. Reactants and products are each at their lowest found, and apart, from runs that aren't among those timed here. Atoms count as bonded within 1.22 times the sum of their covalent radii plus 0.1 Å, and hollows of different stacking aren't told apart.", "search": "The learned potential PET-MAD began 18 scans and 40 guesses with the bonds half made, and refined the lowest, which it also tried at 24 other places. Another learned potential climbed from 32 copies of the lowest tops. DFT tried 3 of the lowest paths, and a lower one may exist. Moves between sites and conformers are taken to be faster than the step. One calculator jumped between all these structures, which is the likely cause of any warning on its trajectory's energy.", "known_errors": ["Against 15 barriers of small molecules on Ru, Rh, Ir and NiAl, derived from measurements (three are those of functionals that match molecular beams, one of them RPBE), the mean absolute error was 0.41 eV (46% of the mean size) in rev-vdW-DF2, 0.50 (55%) in r²SCAN+rVV10, 0.35 (39%) in optB88-vdW and 0.16 (18%) in RPBE. On average rev-vdW-DF2 put the 7 from the gas 0.56 eV (77%) too low, the 5 splittings on the surface 0.29 eV (31%) too low and the 3 recombinations 0.28 eV (22%) too high. In rev-vdW-DF2, 29 differences between them of over 0.2 eV (0.87 on average) were 58% off, and 86% had the right sign. So rev-vdW-DF2 missed our pass mark (0.2 eV and 25%, with differences under 50% off and 85% right in sign). RPBE met it. Trends between faces are barely tested. No measured case had a halogen, a precursor or a large ligand, or was on Mo or a silicide.", "A random 162 steps were searched again on PET-MAD alone, about three times as hard and from another seed. In rev-vdW-DF2 its top was over 0.1 eV lower (about 14% of a typical barrier) in 24, and that much higher in 11. Only 10 of the lower ones were converged saddles that lead to the products, and those were at most 0.5 eV lower.", "As a test of the program alone, VASP made r²SCAN+rVV10 single points on the same structures for 1099 steps of smaller fragments without spin. Its barriers differed from our DFT code's by a mean 0.004 eV (0.6% of their mean size), and by at most 0.03."], "outcome": "The top is a saddle that was converged on DFT's forces, with a negative curvature along its mode. DFT relaxations from its two sides gave the structures before and after it. Those could stop at 0.05 eV/Å, so either may be a shelf and no true minimum.", "top_above_the_reactants_eV": {"rev-vdW-DF2": 1.26, "r²SCAN+rVV10": 1.17, "optB88-vdW": 1.41, "RPBE": 1.61, "range": "0.44 eV, 32% of their mean size (0.24 eV without RPBE)"}, "reaction_energy_eV": {"rev-vdW-DF2": -0.7, "r²SCAN+rVV10": -0.68, "optB88-vdW": -0.73, "RPBE": -0.47, "range": "0.26 eV, 40% of their mean size (0.05 eV without RPBE)", "signs": "agree"}, "rates": {"about": "By transition-state theory, at kT/h over the highest in free energy of the top and the two sides, with no tunnelling, diffusion or count of equivalent paths. Where two fragments meet, a constant is per site, and is to be multiplied by both coverages. The adsorbate's atoms vibrate harmonically on a rigid slab, with imaginary modes and those under 50 cm⁻¹ raised to that, which understates the entropy of what is loosely bound.", "°C": [200, 300, 400], "forward": {"rev-vdW-DF2_zero_point_change_to_the_top_eV": -0.19, "rev-vdW-DF2_prefactor_over_the_top_at_300_°C_per_s": "1.5e+12", "log10_rate_constant_per_s": {"rev-vdW-DF2": [0.7, 2.7, 4.1], "r²SCAN+rVV10": [1.6, 3.5, 4.8], "optB88-vdW": [-0.9, 1.4, 3.1], "RPBE": [-3.1, -0.4, 1.5], "range": [4.7, 3.9, 3.3], "range_without_RPBE": [2.5, 2.1, 1.7]}}, "backward": {"rev-vdW-DF2_zero_point_change_to_the_top_eV": -0.05, "rev-vdW-DF2_prefactor_over_the_top_at_300_°C_per_s": "7.6e+12", "log10_rate_constant_per_s": {"rev-vdW-DF2": [-7.5, -3.9, -1.4], "r²SCAN+rVV10": [-6.4, -3.0, -0.6], "optB88-vdW": [-9.3, -5.4, -2.7], "RPBE": [-8.8, -5.0, -2.3], "range": [2.9, 2.4, 2.1], "range_without_RPBE": [2.9, 2.4, 2.1]}}}, "in_rev-vdW-DF2": {"apart": {"COOH*": "O to 1 Al; C to 1 Al", "H*": "H to 1 Al", "CO2*": "O to 1 Al (×2); C to 4 Al and 1 Ru"}, "along_the_path": {"before": {"eV_against_the_top_on_the_structures_mesh": -0.59, "parting_O3–H4_Å": 0.98, "bonded": "O to 1 Al (×2); C to 2 Al and 1 Ru"}, "top": {"eV_against_the_top_on_the_structures_mesh": 0.0, "parting_O3–H4_Å": 1.21, "bonded": "O to 1 Al (×2); C to 3 Al and 1 Ru; H to 1 Al"}, "after": {"eV_against_the_top_on_the_structures_mesh": -1.86, "parting_O3–H4_Å": 2.6, "bonded": "O to 1 Al (×2); C to 4 Al and 1 Ru; H to 1 Ru"}}, "at_the_top": {"bonds_to_the_slab_Å": {"O1–Al(s)": [1.95], "C2–Ru(s)": [2.0], "C2–Al(s)": [2.36, 2.42, 2.46], "O3–Al(s)": [1.99], "H4–Al(s)": [1.99]}, "own_bonds_Å": {"O1–C2": 1.3, "C2–O3": 1.43, "O3–H4": 1.21}, "bader_charge_e": -1.55, "bader_charges_e": {"O1": -1.28, "C2": 0.65, "O3": -1.15, "H4": 0.22}, "work_function_eV": {"clean": 3.36, "with_it": 3.77}, "d_band_centre_of_the_bonded_atoms_when_clean_eV": -1.24, "largest_move_of_a_slab_atom_Å": 0.24, "wavenumbers_cm-1": "1301i 163 216 226 368 419 501 632 906 1099 1149 1297", "structure_Å": "O1 0.00 0.00 1.74; C2 -1.04 -0.13 0.98; O3 -2.30 -0.07 1.67; H4 -2.85 0.84 1.09; Al(s) 1.15 0.16 0.17; Ru(s) -1.03 -0.25 -1.02; Al(s) -1.39 2.04 -0.05; Al(s) -3.22 -0.84 0.08"}}, "run_times": ["a search for a fragment's poses with the learned potential PET-MAD (88 atoms): 417 s on 16 vCPUs (AMD EPYC).", "a search for a step's saddles with the learned potential PET-MAD (88 atoms): 1,590 s on 16 vCPUs (AMD EPYC).", "rev-vdW-DF2 search for a saddle and its ends in our DFT code, with the learned potential PET-MAD choosing the steps, 2 runs (88 atoms): 471 to 739 s each on 16 vCPUs (AMD EPYC).", "rev-vdW-DF2 relaxation of a slab in our DFT code (84 atoms): 28 s on 16 vCPUs (AMD EPYC).", "rev-vdW-DF2 single point on a slab in our DFT code, with a search for lower electronic states, 3 runs (84 to 88 atoms): 19 to 294 s each on 16 vCPUs (AMD EPYC).", "r²SCAN+rVV10 single point on a slab in our DFT code, with a search for lower electronic states, 2 runs (84 to 88 atoms): 89 to 175 s each on 16 vCPUs (AMD EPYC).", "optB88-vdW single point on a slab in our DFT code, with a search for lower electronic states, 2 runs (84 to 88 atoms): 42 to 62 s each on 16 vCPUs (AMD EPYC).", "RPBE single point on a slab in our DFT code, with a search for lower electronic states, 2 runs (84 to 88 atoms): 21 to 146 s each on 16 vCPUs (AMD EPYC, Intel Xeon).", "searches for saddles and their ends with a learned potential, and not DFT (88 atoms): 15 s on one shared H100.", "rev-vdW-DF2 force constants of an adsorbate by finite differences in our DFT code (88 atoms): 398 s on 16 vCPUs (AMD EPYC)."]}